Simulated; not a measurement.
{"formula": "PdAgAu4", "space_group": "C2/m", "property": "electric field gradients and quadrupole couplings", "method": {"name": "r²SCAN", "program": "dft", "known_error": "In our tests on 74 crystals, 83 quadrupole couplings of various elements lay typically 10% from the measured ones, and within 25% four times in five, though small ones can be far off."}, "notes": ["The gradients are for atoms at rest. Vzz is the tensor's principal value of largest size. A coupling is the size of eQVzz/h, for the isotope's tabulated quadrupole moment Q (Stone, IAEA, INDC(NDS)-0833, 2021). A site's number counts its element's sites in the structure's order. The gradients are calculated with harder PAW data than usual, which can change the gradients at elements other than Au by about a tenth.", "Spin–orbit coupling is left out, which can move the gradients at and beside Au. In our tests it moved some heavy elements' by next to nothing, and Bi's in Bi₂Se₃ by over half."], "caution": "Some of these results are doubtful; see the notes after them.", "structure": {"cell": {"a": 7.613, "b": 4.83, "c": 5.651, "beta": 98.1}, "sites": [["Pd", "2a", 0, 0, 0], ["Ag", "2c", 0, 0, 0.5], ["Au", "4i", 0.3325, 0, 0.3285], ["Au", "4i", 0.3329, 0, 0.8322]], "relaxed_in": "r²SCAN", "starting_structure": "a calculated one from the Alexandria database"}, "values": {"sites": {"Pd": {"Vzz_1e21_V_per_m2": null}, "Ag": {"Vzz_1e21_V_per_m2": -1.46, "asymmetry": 0.34}}}, "ground_state": {"method": "r²SCAN", "program": "dft", "energy_above_hull_meV_per_atom": 25, "magnetic_order": "none"}, "notes_on_the_results": {"notes": ["In 10²¹ V/m², Vzz comes out as −0.37 (asymmetry 0.04) at Pd. That isn't given as a value, since it changes much with the k-points.", "At Au2, a coarser mesh of k-points changes the gradient by 23%.", "By Löwdin's projections, Au1's d orbitals hold 9.78 electrons, and dxy + dx²−y² − (dxz + dyz)/2 − dz² is +0.01, with z along the axis of Vzz; Au2's d orbitals hold 9.76 electrons, and dxy + dx²−y² − (dxz + dyz)/2 − dz² is 0.00, with z along the axis of Vzz. These counts move charge from anions to cations, so they compare only between sites with like neighbours, and to about 0.03 electron. A positive imbalance makes Vzz more positive, but uneven p orbitals, which aren't counted, often outweigh it.", "At Ag, a coarser mesh of k-points may change the gradient by up to a quarter, or by 0.04 × 10²¹ V/m² where it is small."]}, "run_times": {"this_property": ["r²SCAN single point with electric field gradients, 2 runs (6 atoms, 800 eV cutoff): 59 s (3,888 k-points) and 63 s (1,960 k-points) on 16 vCPUs.", "r²SCAN single point (6 atoms, 972 k-points): 90 s on 4 vCPUs (Intel Xeon).", "Together these used 39 vCPU-minutes."]}}